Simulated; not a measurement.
{"formula": "NH4V(HPO3)2", "space_group": "Cmc2_1", "property": "band gap and magnetic moments under pressure", "method": {"name": "r²SCAN+U+rVV10 (U = 1 eV on V), from cells of slightly less and more volume with the shape and atoms relaxed, at 0 K", "program": "dft", "known_error": "In our tests of r²SCAN on nine mostly stiff crystals without moments, the gap's dE/d ln V was on average 1.0 eV from the measured one and its dE/dP 7 meV per GPa, though a soft crystal's error per GPa can be many times that, and those tests say nothing of a magnet's slopes."}, "notes": ["Its molecules, chains or layers are only weakly bound to one another, so the modulus, and any slope per GPa, is rough.", "The remaining notes are on the crystal's structure and ground state.", "In our tests on oxides, the gap in r²SCAN with a U missed measured ones by 0.5 eV on average, and was about as often too wide as too narrow.", "r²SCAN+U+rVV10 can choose the wrong magnetic order, or give one to a crystal that really has none.", "With a U, an order of the d orbitals can distort a crystal far more than it really does."], "caution": "Some of these results are doubtful; see the notes after them.", "values": {"gap_slope_with_pressure_meV_per_GPa": -7.1, "gap_slope_with_log_volume_eV": 0.3, "least_direct_gap_slope_with_log_volume_eV": 0.32, "log_moment_slope_with_log_volume": 0.06, "hydrostatic_bulk_modulus_GPa": 42.6}, "structure": {"cell": {"a": 5.306, "b": 9.335, "c": 12.364}, "sites": [["N", "4a", 0, 0.1719, 0], ["H", "4a", 0, 0.0973, 0.0619], ["H", "4a", 0, 0.1712, 0.5501], ["H", "4a", 0, 0.2706, 0.0347], ["H", "4a", 0, 0.5, 0.2339], ["H", "8b", 0.1602, 0.1617, 0.9538], ["V", "4a", 0, 0.1702, 0.2916], ["P", "4a", 0, 0.1625, 0.663], ["P", "4a", 0, 0.4963, 0.8465], ["O", "4a", 0, 0.0024, 0.6875], ["O", "4a", 0, 0.3495, 0.3904], ["O", "8b", 0.2373, 0.4173, 0.8846], ["O", "8b", 0.2381, 0.2387, 0.7002]], "relaxed_in": "r²SCAN+U+rVV10 (U = 1 eV on V)", "starting_structure": "a calculated one from the Materials Cloud three-dimensional crystals database, as copied in the data set Massive Atomic Diversity"}, "ground_state": {"method": "r²SCAN+U+rVV10", "program": "dft", "energy_above_hull_meV_per_atom": 0, "band_gap_eV": 1.62, "magnetic_order": "antiferromagnetic"}, "notes_on_the_results": {"notes": ["With 2% less and more volume (steps of 0.02 in ln V), and the shape and atoms relaxed, in the same magnetic order, the pressure changes by +0.91 and −0.79 GPa, which is a bulk modulus of 42.6 GPa. Each 1% of volume changes a by 0.07%, b by 0.09% and c by 0.84%.", "The r²SCAN+U+rVV10 gap changes by −6 meV when squeezed and by +6 meV when stretched, so dE/d ln V is 0.30 eV and dE/dP is −7.1 meV per GPa.", "The least direct gap changes by −7 meV when squeezed and by +6 meV when stretched, so its dE/d ln V is 0.32 eV and its dE/dP is −7.6 meV per GPa.", "The integral of the spin density's size, which is 0.13 μB per atom, changes by −0.12% when squeezed and by +0.11% when stretched, so d ln m/d ln V is 0.06.", "A slope of under 1 eV in the volume is within the method's error, so even its sign is unsure.", "The remaining notes are on the crystal's structure and ground state.", "The crystal's relaxation began in space group P6_3mc with 32 atoms in the primitive cell, and didn't keep that symmetry."]}, "run_times": {"this_property": ["r²SCAN+U+rVV10 relaxation in a fixed cell, 7 runs (64 atoms, 60 k-points, spin-polarised): from 2.1 min (4 steps) to 4.1 min (7 steps) on 16 vCPUs (AMD EPYC), summing to 23 min.", "r²SCAN+U+rVV10 single point with band energies, 3 runs (64 atoms, 60 k-points, bands at 34 k-points, spin-polarised): 95 s to 2.1 min each on 16 vCPUs (AMD EPYC), summing to 5.5 min.", "Together these used 7.7 vCPU-hours."]}}